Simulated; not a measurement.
{"formula": "Pt12In3Sb", "space_group": "P4/mmm", "property": "relaxed structure and formation energy", "method": {"name": "r²SCAN", "program": "our DFT code", "known_error": "On alloys and other crystals with few anions or none in our tests, it missed measured formation enthalpies by 0.05 eV per atom and volumes by 1.5% on average. Its competing phases and elements may have used any of our builds. Put on one zero, their energies agreed within 0.13 meV per atom in nine of ten, but about one magnetic run in fifty ended in another state."}, "notes": ["A learned potential took the relaxation's first steps, and DFT finished it. No distortion of lower symmetry was looked for, except any that an order of spins or orbitals brings, so the crystal may be unstable against one.", "The values with spin–orbit coupling rest on a further run, with no atom moved. All the others leave it out. In our tests on six compounds, our DFT code and VASP differed by 0.01 eV per atom on average in the coupling's effect on the formation energy.", "The hull is built from a list of measured and predicted phases of these elements, in the same method. Most of those were relaxed by a learned potential and then loosely by DFT, which in a few left the potential's cell as it was.", "In our tests the cohesive energies of 22 transition metals missed by 0.4 eV per atom on average, and a compound carries its elements' errors in proportion.", "The states at the Fermi level are averaged over about 0.1 eV.", "A label such as Pt1 counts that element's sites, in the structure's order.", "The formation energy is relative to fcc Pt, tetragonal In and rhombohedral Sb.", "Our list of phases has no other structure of this formula, so none was compared."], "values": {"formation_energy_eV_per_atom": -0.387, "energy_above_hull_meV_per_atom": 12, "cohesive_energy_eV_per_atom": 5.26, "band_gap_eV": 0.0, "states_at_fermi_level_per_eV_per_atom": 0.55, "unenhanced_sommerfeld_coefficient_mJ_per_K2_per_mol_of_atoms": 1.3, "density_g_per_cm3": 17.92, "volume_Å3_per_atom": 16.26, "magnetic_order": "none", "formation_energy_with_spin_orbit_eV_per_atom": -0.354, "band_gap_with_spin_orbit_eV": 0.0, "states_at_fermi_level_with_spin_orbit_per_eV_per_atom": 0.44, "dimensions_of_bonding": 3, "is_polar": false, "nearest_neighbours_Å": {"Pt–In": 2.81, "Pt–Pt": 2.83, "Pt–Sb": 2.84}, "neighbours": {"Pt1, Pt3 and Pt4": "8 Pt at 2.83 to 2.85 Å and 4 In at 2.81 to 2.84 Å [cuboctahedron]", "Pt2": "4 Sb at 2.84 Å and 8 Pt at 2.85 Å [cuboctahedron]", "Pt5": "8 Pt (6 at 2.84 and 2 at 2.85 Å), 2 Sb at 2.85 Å and 2 In at 2.88 Å [cuboctahedron]", "In1 and In2": "12 Pt at 2.81 to 2.88 Å [cuboctahedron]", "Sb": "12 Pt (4 at 2.84 and 8 at 2.85 Å) [cuboctahedron]"}, "shortest_distances_of_other_pairs_Å": {"In–In": 3.97}, "lowest_mixture_of_other_formulas": [{"formula": "Pt8In2Sb", "space_group": "P4/mmm", "share_of_atoms": 0.688, "formation_energy_eV_per_atom": -0.424, "structure_is_by_analogy": true}, {"formula": "Pt3In", "space_group": "Pm-3m", "share_of_atoms": 0.25, "formation_energy_eV_per_atom": -0.433, "structure_is_from": "the Materials Project"}, {"formula": "Pt", "share_of_atoms": 0.062}], "energy_above_that_mixture_meV_per_atom": 12}, "structure": {"cell": {"a": 4.018, "c": 16.108}, "sites": [["Pt", "1a", 0, 0, 0], ["Pt", "1b", 0, 0, 0.5], ["Pt", "2g", 0, 0, 0.2499], ["Pt", "4i", 0, 0.5, 0.1241], ["Pt", "4i", 0, 0.5, 0.3741], ["In", "1c", 0.5, 0.5, 0], ["In", "2h", 0.5, 0.5, 0.2464], ["Sb", "1d", 0.5, 0.5, 0.5]], "relaxed_in": "r²SCAN", "before_relaxation": {"source": "a calculated one from the Alexandria database", "space_group": "P4/mmm", "cell": {"a": 4.053, "c": 16.234}, "sites": [["Pt", "1a", 0, 0, 0], ["Pt", "1b", 0, 0, 0.5], ["Pt", "2g", 0, 0, 0.25], ["Pt", "4i", 0, 0.5, 0.1242], ["Pt", "4i", 0, 0.5, 0.3742], ["In", "1c", 0.5, 0.5, 0], ["In", "2h", 0.5, 0.5, 0.2466], ["Sb", "1d", 0.5, 0.5, 0.5]]}}, "notes_on_the_results": {"notes": ["The relaxed crystal is itself among the listed phases, one from Alexandria.", "No lower state came from starting with parallel or opposed spins."]}, "run_times": {"relaxation_and_ground_state": ["The learned potential PET-MAD, first guess at the structure, which DFT may not use (16 atoms): 10 s on 4 vCPUs (Intel Xeon).", "Our DFT code, r²SCAN single point, 9 runs (16 atoms): from 10 s (32 k-points, spin-polarised) to 57 s (144 k-points, spin-polarised, light settings) on 4 vCPUs, summing to 5.2 min.", "Our DFT code, r²SCAN single point, 2 runs: 17 s (16 atoms, 864 k-points) and 23 s (32 atoms, 72 k-points, spin-polarised, light settings) on 16 vCPUs (AMD EPYC).", "Our DFT code, r²SCAN relaxation (16 atoms, 243 k-points, 4 steps): 13 s on 16 vCPUs (AMD EPYC).", "Our DFT code, r²SCAN single point with band energies (16 atoms, 196 k-points, bands at 103 k-points): 21 s on 16 vCPUs (AMD EPYC).", "Our DFT code, r²SCAN single point with density of states (16 atoms, 98 k-points, 784-point k-mesh for the density of states): 15 s on 16 vCPUs (AMD EPYC).", "Our DFT code, r²SCAN+SOC single point with density of states (16 atoms, 98 k-points, 784-point k-mesh for the density of states): 52 s on 16 vCPUs (AMD EPYC).", "Together these used 59 vCPU-minutes."]}}